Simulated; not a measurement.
{"formula": "Pd6GaAl", "space_group": "P4/mmm", "property": "electric field gradients and quadrupole couplings", "method": {"name": "r²SCAN", "program": "our DFT code", "known_error": "In our tests on 74 crystals, 83 quadrupole couplings of various elements lay typically 10% from the measured ones, and within 25% four times in five, though small ones can be far off."}, "notes": ["The gradients are for atoms at rest. Vzz is the tensor's principal value of largest size. A coupling is the size of eQVzz/h, for the isotope's tabulated quadrupole moment Q (Stone, IAEA, INDC(NDS)-0833, 2021). A site's number counts its element's sites in the structure's order."], "caution": "Some of these results are doubtful; see the notes after them.", "values": {"sites": {"Pd1": {"Vzz_1e21_V_per_m2": -4.32, "asymmetry": 0.0, "isotope": "105Pd", "quadrupole_coupling_size_MHz": 69.0, "highest_NQR_line_MHz": 20.7}, "Pd2": {"Vzz_1e21_V_per_m2": -4.91, "asymmetry": 0.0, "isotope": "105Pd", "quadrupole_coupling_size_MHz": 78.3, "highest_NQR_line_MHz": 23.5}, "Pd3": {"Vzz_1e21_V_per_m2": -4.58, "asymmetry": 0.0, "isotope": "105Pd", "quadrupole_coupling_size_MHz": 73.1, "highest_NQR_line_MHz": 21.9}, "Ga": {"Vzz_1e21_V_per_m2": 0.35, "asymmetry": 0.0, "isotope": "69Ga", "quadrupole_coupling_size_MHz": 1.45, "highest_NQR_line_MHz": 0.723}, "Al": {"Vzz_1e21_V_per_m2": -0.12, "asymmetry": 0.0, "Vzz_axis": "along c", "isotope": "27Al", "quadrupole_coupling_size_MHz": 0.442, "highest_NQR_line_MHz": 0.133}}}, "structure": {"cell": {"a": 3.88, "c": 7.75}, "sites": [["Pd", "1a", 0, 0, 0], ["Pd", "1b", 0, 0, 0.5], ["Pd", "4i", 0, 0.5, 0.2519], ["Ga", "1c", 0.5, 0.5, 0], ["Al", "1d", 0.5, 0.5, 0.5]], "relaxed_in": "r²SCAN", "starting_structure": "a guess, made by putting other elements into another crystal's structure, and relaxing or resizing it with learned potentials"}, "ground_state": {"method": "r²SCAN", "program": "our DFT code", "energy_above_hull_meV_per_atom": 55, "magnetic_order": "none"}, "notes_on_the_results": {"notes": ["By Löwdin's projections, Al's p orbital along the axis of Vzz holds 0.68 electrons, and the two across it 0.68 each on average. These counts move charge from anions to cations, so they compare only between sites with like neighbours, and to about 0.03 electron. In our tests an imbalance of under 0.2 electron followed the gradient poorly.", "The gradient at Pd1, Pd2 and Pd3 is what is left of large parts that cancel. In our repeats of gradients over 0.3 × 10²¹ V/m² that passed our other checks, our DFT code's and VASP's sizes differed by over a quarter at 3 of 36 sites of Pd and 12 of 55 of Pt.", "At Pd1, Pd2, Pd3 and Ga, a coarser mesh of k-points may change the gradient by up to a quarter, or by 0.04 × 10²¹ V/m² where it is small.", "The remaining notes are on the crystal's structure and ground state.", "Another structure of this formula, one from Alexandria in space group Cmmm, lies 40 meV per atom below the crystal."]}, "run_times": {"this_property": ["Our DFT code, r²SCAN single point with electric field gradients (8 atoms, 3,388 k-points): 10 s on 16 vCPUs (AMD EPYC).", "Our DFT code, r²SCAN single point with electric field gradients (8 atoms, 1,536 k-points): 37 s on 4 vCPUs (Intel Xeon).", "Our DFT code, r²SCAN single point (8 atoms, 810 k-points): 30 s on 4 vCPUs (Intel Xeon).", "Together these used 7.1 vCPU-minutes."]}}